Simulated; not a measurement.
{"formula": "TiCuGe", "space_group": "P-62m", "property": "relaxed structure and formation energy", "method": {"name": "r²SCAN", "program": "dft", "known_error": "On alloys and other crystals with few anions or none in our tests, it missed measured formation enthalpies by 0.05 eV per atom and volumes by 1.5% on average. Its competing phases and elements may have used any of our builds. Put on one zero, their energies agreed within 0.13 meV per atom in nine of ten, but about one magnetic run in fifty ended in another state."}, "notes": ["A learned potential took the relaxation's first steps, and DFT finished it. No distortion of lower symmetry was looked for, except any that an order of spins or orbitals brings, so the crystal may be unstable against one.", "The hull is built from a list of measured and predicted phases of these elements, in the same method. Most of those were relaxed by a learned potential and then loosely by DFT, which in a few left the potential's cell as it was.", "In our tests the cohesive energies of 22 transition metals missed by 0.4 eV per atom on average, and a compound carries its elements' errors in proportion.", "A label such as Ge1 counts that element's sites, in the structure's order.", "The formation energy is relative to ω-Ti (lower in r²SCAN than its usual form), fcc Cu and diamond Ge.", "r²SCAN can give a metal moments that are too large, or that the real one lacks, and can choose the wrong order."], "caution": "Some of these results are doubtful; see the notes after them.", "values": {"formation_energy_eV_per_atom": -0.458, "energy_above_hull_meV_per_atom": 25, "cohesive_energy_eV_per_atom": 4.61, "band_gap_eV": 0.0, "states_at_fermi_level_per_eV_per_atom": 0.06, "unenhanced_sommerfeld_coefficient_mJ_per_K2_per_mol_of_atoms": 0.14, "density_g_per_cm3": 7.03, "volume_Å3_per_atom": 14.49, "magnetic_order": "antiferromagnetic", "kind_of_order_is_decided_in_this_method": true, "net_moment_μB_per_formula_unit": 0.0, "dimensions_of_bonding": 3, "is_polar": false, "nearest_neighbours_Å": {"Cu–Ge": 2.42, "Ti–Ge": 2.66}, "neighbours": {"Ti": "5 Ge (1 at 2.66 and 4 at 2.68 Å), 6 Cu (2 at 2.83 and 4 at 3.01 Å) and 4 Ti at 3.22 Å", "Cu": "4 Ge (2 at 2.42 and 2 at 2.45 Å), 2 Cu at 2.62 Å and 6 Ti (2 at 2.83 and 4 at 3.01 Å)", "Ge1": "6 Cu at 2.45 Å and 3 Ti at 2.66 Å", "Ge2": "3 Cu at 2.42 Å and 6 Ti at 2.68 Å"}, "shortest_distances_of_other_pairs_Å": {"Ge–Ge": 3.61}, "lowest_mixture_of_other_formulas": [{"formula": "Ti5Ge4", "space_group": "Pnma", "share_of_atoms": 0.5, "formation_energy_eV_per_atom": -0.737, "structure_is_from": "the Materials Project"}, {"formula": "Cu", "share_of_atoms": 0.278}, {"formula": "TiCuGe2", "space_group": "P4/nmm", "share_of_atoms": 0.222, "formation_energy_eV_per_atom": -0.341, "structure_is_by_analogy": true}], "energy_above_that_mixture_meV_per_atom": -14}, "structure": {"cell": {"a": 6.245, "c": 3.862}, "sites": [["Ti", "3f", 0.4262, 0, 0], ["Cu", "3g", 0.7579, 0, 0.5], ["Ge", "1a", 0, 0, 0], ["Ge", "2d", "1/3", "2/3", 0.5]], "relaxed_in": "r²SCAN", "before_relaxation": {"source": "a calculated one from the Alexandria database", "space_group": "P-62m", "cell": {"a": 6.326, "c": 3.821}, "sites": [["Ti", "3f", 0.4225, 0, 0], ["Cu", "3g", 0.7551, 0, 0.5], ["Ge", "1a", 0, 0, 0], ["Ge", "2d", "1/3", "2/3", 0.5]]}}, "notes_on_the_results": {"notes": ["The states at the Fermi level are averaged over about 0.1 eV. Its bands overlap so little that this average may be what gives it most of them, so they and the Sommerfeld coefficient are only rough.", "The crystal lies 25 meV per atom above another structure of this formula, one built by analogy with a form of HfCuGe, in space group I4/mmm. That structure has a formation energy of −0.483 eV per atom and 14.5 Å³ per atom, and is listed with 6 atoms in its primitive cell. On its own mesh of k-points, that structure's gap is zero in r²SCAN.", "Another structure of this formula, one from the Materials Project in space group Pnma, lies 2 meV per atom below the crystal, which counts as a tie, and has nearly the same volume.", "It has no gap, as the valence and conduction bands overlap, by at least 0.12 eV."]}, "run_times": {"relaxation_and_ground_state": ["The learned potential PET-MAD, first guess at the structure, which DFT may not use (9 atoms): 12 s on 4 vCPUs (AMD EPYC).", "r²SCAN single point, 7 runs: from 16 s (9 atoms, 324 k-points, light settings) to 72 s (9 atoms, 832 k-points, spin-polarised) on 4 vCPUs (Intel Xeon), summing to 4.7 min.", "r²SCAN single point, 5 runs (18 atoms, spin-polarised): from 17 s to 1.9 min (both of those: 180 k-points, light settings) on 16 vCPUs, summing to 5.2 min.", "r²SCAN relaxation, 2 runs (spin-polarised): 10 s (9 atoms, 360 k-points, 6 steps) and 38 s (18 atoms, 180 k-points, 5 steps) on 16 vCPUs.", "r²SCAN single point, 2 runs (18 atoms, 162 k-points, spin-polarised, light settings): 78 s to 5.9 min each on 16 vCPUs.", "r²SCAN single point with band energies, 4 runs (18 atoms, 448 k-points, spin-polarised): from 19 s (bands at 21 k-points) to 3.1 min (bands at 256 k-points) on 16 vCPUs, summing to 5.6 min.", "Together these used 5.3 vCPU-hours."]}}